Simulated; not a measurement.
{"formula": "Sr7GeN6", "space_group": "Pbcn", "property": "surface energy and band edges", "of": {"face": "(0 0 1)", "terminations": ["Sr, with 2 N at 0.29 Å beneath it as cut", "2 Sr, with N at 0.27 Å beneath it as cut"]}, "method": {"name": "r²SCAN on a slab", "program": "dft"}, "notes": ["The cut breaks 18.5 Sr–N (2.51 to 3.06 Å) bonds per nm², for the two new faces together.", "The slab's two sides differ, so its energy and stress are their means, and any pair of numbers is in the order of the terminations.", "The slab is bare and stoichiometric. A learned potential (PET-OMat) chose its cut.", "The remaining notes are on the crystal's structure and ground state.", "The gap in r²SCAN is typically 20 to 30% too narrow, by our tests."], "caution": "Some of these results are doubtful; see the notes after them.", "structure": {"cell": {"a": 11.555, "b": 6.565, "c": 13.832}, "sites": [["Sr", "4c", 0, 0.0624, 0.25], ["Sr", "8d", 0.0383, 0.2367, 0.5211], ["Sr", "8d", 0.205, 0.3914, 0.1228], ["Sr", "8d", 0.2253, 0.3555, 0.8741], ["Ge", "4c", 0, 0.5725, 0.25], ["N", "8d", 0.0448, 0.4043, 0.3559], ["N", "8d", 0.1264, 0.2572, 0.7091], ["N", "8d", 0.1661, 0.0945, 0.9975]], "relaxed_in": "r²SCAN", "starting_structure": "a measured one from the Crystallography Open Database", "slab": {"atoms": 112, "thickness_A": 27.7, "surface_cell": {"a": 6.57, "b": 11.56, "gamma": 90.0}}}, "values": {"mean_surface_energy_J_per_m2": null, "ionisation_energy_eV": null, "electron_affinity_eV": null}, "ground_state": {"method": "r²SCAN", "program": "dft", "energy_above_hull_meV_per_atom": 0, "magnetic_order": "none"}, "notes_on_the_results": {"notes": ["As cut, the slab has an electric field inside, from a polar cut or from charge that passes between its sides, and it wasn't relaxed. Another termination of this face needn't have one. Such a field tilts a slab's levels, and makes its energy depend on its thickness. So its figures are unreliable, and none is given as a value."], "on_the_method": {"known_error": "None applies, since it gives no value."}}, "run_times": {"this_property": ["The learned potential PET-OMat, first guess at the structure, which DFT may not use (56 atoms): 8 s on 4 vCPUs (Intel Xeon).", "The learned potential PET-OMat, screening and relaxations of candidate slabs, 5 runs: from 2.7 min (at most 128 atoms, 1 face) to 11 min (at most 128 atoms, 9 faces) on 16 vCPUs (AMD EPYC), summing to 28 min.", "r²SCAN relaxation in a fixed cell (56 atoms, 6 k-points, cell with vacuum, 6 steps): 82 s on 4 vCPUs (AMD EPYC).", "r²SCAN relaxation in a fixed cell, 10 runs (cell with vacuum): from 48 s (112 atoms, 3 k-points, 7 steps) to 11 min (280 atoms, 4 k-points, 7 steps) on 16 vCPUs, summing to 39 min.", "r²SCAN relaxation in a fixed cell (168 atoms, 2 k-points, cell with vacuum, 11 steps): 11 s on one H100 GPU.", "r²SCAN single point, 4 runs (56 atoms): from 57 s (40 k-points) to 99 s (15 k-points, cell with vacuum) on 4 vCPUs, summing to 5.3 min.", "r²SCAN single point, 19 runs: from 19 s (56 atoms, 6 k-points, cell with vacuum) to 11 min (280 atoms, 6 k-points, cell with vacuum) on 16 vCPUs, summing to 54 min.", "r²SCAN single point, 2 runs: 7 s (168 atoms, 6 k-points, cell with vacuum) and 9 s (56 atoms, 225 k-points) on one H100 GPU.", "r²SCAN single point with band energies, 5 runs (cell with vacuum): from 4.1 min (112 atoms, 15 k-points, bands at 14 k-points) to 14 min (280 atoms, 6 k-points, bands at 10 k-points) on 16 vCPUs (AMD EPYC), summing to 37 min.", "r²SCAN single point with band energies (56 atoms, 8 k-points, bands at 1 k-point): 38 s on 4 vCPUs (AMD EPYC).", "HSE06 single point with band energies (56 atoms, 6 k-points, bands at 1 k-point): 34 s on 32 vCPUs (AMD EPYC).", "HSE06 single point, 4 runs (cell with vacuum): from 2.6 min (56 atoms, 6 k-points) to 13 min (168 atoms, 2 k-points) on 16 vCPUs (AMD EPYC), summing to 23 min.", "Together these used 49 vCPU-hours and 27 s of an H100.", "These runs were for 8 cuts of its faces together."]}}